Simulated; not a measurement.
{"formula": "CaAl2O4", "space_group": "P2_1/c", "property": "point defect", "of": {"defect": "Li on Ca's site", "site": ["Ca", "4e", 0.4653, 0.2413, 0.1461]}, "method": {"name": "HSE06 supercell at one k-point, with the atoms held where r²SCAN left them after a search in PBEsol, and corrected for its size", "program": "VASP 6.6.1, with our DFT code for the band gap and the permittivities, and pydefect 0.10.1 for the correction", "known_error": "Only two deep acceptors' levels were checked, which were 0.06 and 0.13 eV deeper than measured."}, "notes": ["Charges from +1 to −1 were calculated, in a supercell of 112 atoms whose images lie 11.7 Å apart. There, at one mean-value k-point, away from Γ, VASP relaxed nine defect structures with PBEsol, and then, with r²SCAN, the best at each charge that the defect held. A relaxation stops, often at its first step in the second functional, once it is predicted to gain under 4 meV more in the first or 8 meV in the second, and that gain is counted. One that runs out of steps may have up to 50 meV left. The size correction (after Kumagai and Oba) uses a static permittivity of 7.9 to 11.0 by axis. Of two sites it is on the one that is lowest at a charge of −1, by 0.12 eV in PBEsol. Its other charges were started only there, and on another site its levels may differ.", "The remaining notes are on the crystal's structure and ground state.", "The measured crystal that matches it was made under high pressure, and may be only metastable at normal pressure.", "A real form can lie above another if it is made at high pressure or temperature. DFT can also misrank two forms, as r²SCAN puts rutile above anatase, and hcp Co above bcc.", "The gap in r²SCAN is typically 20 to 30% too narrow, by our tests."], "caution": "Some of these results are doubtful; see the notes after them.", "structure": {"cell": {"a": 7.937, "b": 8.604, "c": 10.274, "beta": 94.99}, "sites": [["Ca", "4e", 0.0008, 0.2141, 0.128], ["Ca", "4e", 0.4653, 0.2413, 0.1461], ["Al", "4e", 0.1787, 0.5559, 0.1388], ["Al", "4e", 0.2255, 0.0591, 0.3682], ["Al", "4e", 0.2934, 0.6081, 0.6162], ["Al", "4e", 0.304, 0.0976, 0.8901], ["O", "4e", 0.0212, 0.5156, 0.8301], ["O", "4e", 0.151, 0.7424, 0.0726], ["O", "4e", 0.2147, 0.0654, 0.0393], ["O", "4e", 0.23, 0.2442, 0.2921], ["O", "4e", 0.2712, 0.0777, 0.5376], ["O", "4e", 0.2844, 0.5752, 0.2974], ["O", "4e", 0.3495, 0.5665, 0.7824], ["O", "4e", 0.4886, 0.6578, 0.5612]], "relaxed_in": "r²SCAN", "starting_structure": "a measured one from the Crystallography Open Database"}, "values": {"stable_charges": null, "transition_levels": null}, "ground_state": {"method": "r²SCAN", "program": "our DFT code", "energy_above_hull_meV_per_atom": 10, "magnetic_order": "none"}, "notes_on_the_results": {"notes": ["VASP then ran HSE06 on three of the defect's structures and on the perfect cell, with the atoms held. Those are the states that were stable in r²SCAN or might become so, and the hybrid hasn't tested any other charge. The valence-band top is the perfect cell's highest level, moved by r²SCAN's step from its k-point to the true top, and the gap of 6.3 eV is HSE06's by our DFT code.", "Its levels in HSE06 aren't settled, since not every run finished soundly.", "Counting from the valence-band top, the study from r²SCAN's energies, in the same gap, has (0/−1) at 1.27 eV.", "These further numbers aren't settled. By HSE06's own states, at 0 and −1, (0/−1) lies 1.12 eV above the valence-band top.", "The remaining notes are on the crystal's structure and ground state.", "The crystal lies 10 meV per atom above another structure of this formula, one from the Materials Project in space group P2_1/m."]}, "run_times": {"this_property": ["Our DFT code, r²SCAN single point (56 atoms, 18 k-points): 10 s on 16 vCPUs (AMD EPYC).", "Our DFT code, HSE06 single point with band energies (56 atoms, 8 k-points, bands at 2 k-points): 3.9 min on 16 vCPUs (AMD EPYC).", "Our DFT code, r²SCAN single point with band energies (56 atoms, 36 k-points, bands at 4 k-points): 15 s on 16 vCPUs (AMD EPYC).", "Our DFT code, r²SCAN DFPT Γ-point phonons, permittivity and Born charges with their ground state (56 atoms, 18 k-points, further k-points of its own for the field's response): 2.3 min on 16 vCPUs (AMD EPYC).", "pydefect, finite-size charge corrections, 9 runs: 2 to 3 s each on 4 vCPUs, summing to 23 s.", "Its runs, timed or not, include those on the perfect crystal, and the semilocal search for the defect's structures."]}}